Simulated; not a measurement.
{"formula": "CsAgH2I4", "space_group": "I222", "property": "band gap", "method": {"name": "HSE06, without phonons or spin–orbit coupling, but for the values that name the coupling", "program": "dft"}, "notes": ["The change that spin–orbit coupling makes to the gap is from HSE06 made self-consistent with it.", "Coordinates of k are in the reciprocal axes of the conventional cell."], "structure": {"cell": {"a": 6.619, "b": 8.953, "c": 9.563}, "sites": [["Cs", "2a", 0, 0, 0], ["Ag", "2c", 0, 0, 0.5], ["H", "4j", 0, 0.5, 0.1676], ["I", "8k", 0.2138, 0.3554, 0.8227]], "relaxed_in": "r²SCAN+rVV10", "starting_structure": "a calculated one from the Alexandria database"}, "values": {"band_gap_eV": 4.1, "gap_type": "direct", "valence_top_at": "Γ", "conduction_bottom_at": "Γ", "least_direct_gap_eV": 4.1, "band_gap_with_spin_orbit_eV": 3.76, "least_direct_gap_with_spin_orbit_eV": 3.76}, "ground_state": {"method": "r²SCAN+rVV10", "program": "dft", "energy_above_hull_meV_per_atom": 46, "band_gap_eV": 3.43, "band_gap_with_spin_orbit_eV": 3.18, "magnetic_order": "none"}, "notes_on_the_results": {"notes": ["The valence bands are as high at the zone-boundary point k = (0.5, 0, 0.5), to within 0.01 eV."], "on_the_method": {"known_error": "In our tests on ten ionic halides to which it gave 4 to 6 eV, HSE06 was 1.1 to 2.6 eV narrower than the measured band gap."}}, "run_times": {"this_property": ["HSE06 single point with band energies, 2 runs (8 atoms): 12 s (16 k-points, bands at 2 k-points) and 23 s (3×3×3 k-mesh, bands at 8 k-points) on 16 vCPUs (Intel Xeon).", "HSE06+SOC single point with band energies (8 atoms, 16 k-points, bands at 2 k-points): 40 s on 16 vCPUs (AMD EPYC).", "Together these used 20 vCPU-minutes."]}}